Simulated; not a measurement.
{"property": "capture of carriers at a defect's level", "host": "monoclinic HfO₂", "formula": "HfO2", "space_group": "P2_1/c", "defect": "C on a site of O next to La on a site of Hf", "symbol": "C_O–La_Hf", "level": "(+2/+1)", "lies_on": "site 2 of O's 2 kinds (3 Hf at a mean 2.08 Å in the crystal)", "method": "Every value is calculated by DFT, and not measured, in our plane-wave PAW DFT code. Each is under its method's name: the screened hybrid HSE06; DD-r²SCAN, which is r²SCAN with a share of 1/ε∞ = 0.22 of unscreened exact exchange; the middle-range hybrid HISS; or plain r²SCAN, whose gap is too narrow. The cell has 144 sites, on r²SCAN's lattice, with one mean-value k-point and smooth cutoffs centred on 510 eV (HSE06 and HISS) and 540 eV (DD-r²SCAN and r²SCAN). Each charge's start came from a search of many sites, shapes and spins in r²SCAN and HSE06, on an earlier build. HSE06 relaxed those starts. To find two states that a downhill path joins, one charge's structure is then given the other charge and relaxed. Each method relaxed both states at those spins, and followed each along the line through the minima, with closed shells kept unpolarised. Lower electronic states were searched for at both minima's structures, and not at the other points. The points take a looser SCF tolerance than the default, which moved a test's energy by under 0.2 meV. Where the carrier leaves its orbital on the defect, the difference of the two curves is extended as a straight line. Levels have Kumagai and Oba's correction (Phys. Rev. B 89, 195205), and count from that method's own band edges. The ions beyond the cell are added, as a second vibration that a point charge displaces, to the relaxation energies, Huang–Rhys factors, light, barriers and cross-sections. Cross-sections follow Alkauskas, Yan and Van de Walle (Phys. Rev. B 90, 075202), on each method's anharmonic curves. All take HSE06's electron–phonon coupling with the bands within 26 meV of the edge, uncorrected for the cell's charge, and a point charge's Sommerfeld factor at HSE06's harmonic mean mass. That analysis is by our own code. There is no spin–orbit coupling, dispersion term, vibrational entropy or narrowing of the gap by vibrations.", "lab_check": {"result": "This kind missed most of the marks that were set before it was compared with measurements. Only its levels passed. The figures are HSE06's, mostly for Si, Ge and GaN, and no gate oxide or silicon nitride was checked.", "levels": "Passed in HSE06 and DD-r²SCAN, and missed in the other two. 55 of 57 were found, and missed by 0.13 eV on average (10% of the gap), and by up to 0.67. DD-r²SCAN's missed by 0.13, HISS's by 0.18 and r²SCAN's by 0.28. Differences within a host missed by 0.14 eV, which is 90% of their mean size, though those over 0.2 eV had the right sign in 93% of pairs. The only three in oxides (Ga₂O₃ and ZnO) were all about 0.4 eV too shallow (34 to 71% of their depth). HSE06's gaps of GaN and AlN are 8% too narrow, and the other hybrids' 5 to 16% too wide. Oxides' gaps may be further off.", "relaxation_energies": "Missed. 20 were too large by 0.17 eV on average (53% of the measured mean), as an offset and not a factor, and the other hybrids' were larger still. In GaN about 0.07 eV of that comes from how the measured ones are defined. Changes within a host were good to 28%, and those over 0.1 eV had the right sign in 96% of pairs. Ten phonon energies were 37% too low, largely as they leave out the ions beyond the cell.", "light": "Missed. All 16 energies were too low, by 0.45 eV on average (17%; DD-r²SCAN's missed by 12% and HISS's by 11%) and by up to 1.3 in ZnO, though changes over 0.2 eV within a host all had the right sign. Ten widths in GaN were within 11% on average, but their order was unreliable.", "cross_sections": "Missed badly. 30 of 44 got a value. The 16 that release under three times their relaxation energy were off by a median factor of 10, and by up to 10⁵. The other 14 were off by a median factor of about 6,000, and by up to 10¹⁰ or more, nearly all too low, as were all 7 at attractive centres.", "barriers": "Missed. The cross-sections' own had a value for only 11, which missed by 0.02 eV on average, or as much as their size. Of the 16 classical barriers on the curves, 8 were under 0.1 eV, and the rest were 0.12 to 2.3 eV. So a high barrier or a small cross-section here doesn't show that the real capture is slow."}, "known_error": "A random sample, of 69 levels of 25 defects, was repeated in HSE06 in a cell about twice as large, at one k-point. In gaps over 2 eV the levels moved by 0.3% of the gap on average, the relaxation energies by 1.5% of their mean and the barriers by 5% of theirs. In narrower gaps those were 1.3%, 7% and 27%, the last mostly in a few cases. Cross-sections typically moved under twofold, but at worst by over 10⁵ (in Ge). By the later, fuller set of those repeats, about one in nine distances between the minima, and one in seven Huang–Rhys factors, moved by 10% or more. Searching 26 crossings in all coordinates changed their barriers by about 20% of their mean, and lowered 5 by over 0.1 eV. In a small cell, VASP's HSE06 repeated 172 sums of the two relaxation energies to 0.3% of their mean in the wider gaps, and to 0.5% in the narrower. In one more it ended in another electronic state, and was 55% higher. A barrier that rests on an extended curve is rough. Searching 61 defects again, with three times the random moves, found a lower state at 7 of their 183 stable charges (4%).", "definitions": "Q is the mass-weighted distance along the straight line from the higher charge's minimum (x = 0) to the lower's (x = 1). A charge's relaxation energy is its energy at the other's structure above its own minimum. Its phonon energy is from the cell's curvature along Q about that minimum, and its Huang–Rhys factor counts the phonons in its relaxation. A barrier on the curves is the least classical energy at which the two states meet, with the carrier at its band's edge. Tunnelling or a crossing off the line can make a real activation energy far lower, and a repulsive centre's field adds to it. Marcus's is (released − λ)²/4λ, for the mean relaxation energy λ, where the two are within twofold. A capture is inverted if it releases more than the final charge's relaxation energy. Light's energies are vertical ones, between the level and that band's edge. They're given where they lie in the gap and both charges keep the carrier on the defect, and don't show that it glows. A width is at half height, for a Gaussian. It takes one vibration along the line for all those in the cell, and so is narrower than they would give wherever soft and stiff ones both take part. A cross-section is for direct capture by many phonons alone, into one final structure, and is the coefficient over √(3kT/m), with the density-of-states mass. It leaves out capture through excited or hydrogen-like states, other vibrations, Auger capture and light, so a real one can be far larger. The carrier is taken to be in its band, though many oxides trap holes by themselves. A host's atom between the sites, with an empty site beside it, has sometimes just swung aside by about 1 Å, with its bonds whole. A small v is a vacancy.", "notes_with_values_in_HSE06_unless_they_name_another_method": ["In this host HSE06 traps a hole with no defect, about 0.11 eV from its band's edge. So a defect binds one only by as much as its level is deeper than that.", "Some of these results are doubtful; see the notes after them."], "band_gap_eV": {"HSE06": 5.72, "DD-r²SCAN": 6.58, "HISS": 6.58, "r²SCAN": 4.59}, "level_above_valence_band_eV": {"HSE06": 4.01, "DD-r²SCAN": 4.43, "HISS": 4.65, "r²SCAN": 3.19}, "distance_between_the_minima_u½Å": {"HSE06": 2.86, "DD-r²SCAN": 2.88, "HISS": 2.9, "r²SCAN": 2.82}, "longest_move_of_an_atom_Å": {"HSE06": 0.19, "DD-r²SCAN": 0.19, "HISS": 0.2, "r²SCAN": 0.19}, "part_of_each_relaxation_energy_from_ions_beyond_the_cell_eV": 0.28, "states": [{"charge": 2, "net_spin_μB": 1, "structure_in_HSE06": "One C lies between the sites, with 2 O at 1.39 to 1.42 Å and 2 Hf at 2.37 to 2.46 Å. One La lies on a 7-fold site of Hf, with 7 O at 2.23 to 2.89 Å. A 3-fold site of O is empty, 2.05 Å from the C and 1.81 Å from the La. Those two atoms are 3.21 Å apart.", "relaxation_energy_eV": {"HSE06": 1.06, "DD-r²SCAN": 1.1, "HISS": 1.14, "r²SCAN": 1.0}, "phonon_energy_meV": {"HSE06": 28, "DD-r²SCAN": 29, "HISS": 29, "r²SCAN": 28}, "Huang_Rhys_factor": {"HSE06": 31.0, "DD-r²SCAN": 32.0, "HISS": 33.0, "r²SCAN": 29.0}}, {"charge": 1, "net_spin_μB": 2, "structure_in_HSE06": "One C lies between the sites, with 2 O at 1.39 to 1.42 Å and 2 Hf at 2.33 to 2.44 Å. One La lies 0.32 Å from a 7-fold site of Hf, with 7 O at 2.24 to 3.01 Å. A 3-fold site of O is empty, 2.11 Å from the C and 1.76 Å from the La. Those two atoms are 3.22 Å apart.", "relaxation_energy_eV": {"HSE06": 1.05, "DD-r²SCAN": 1.09, "HISS": 1.13, "r²SCAN": 0.98}, "phonon_energy_meV": {"HSE06": 29, "DD-r²SCAN": 29, "HISS": 30, "r²SCAN": 28}, "Huang_Rhys_factor": {"HSE06": 30.0, "DD-r²SCAN": 31.0, "HISS": 32.0, "r²SCAN": 28.0}}], "electron_capture": {"reaction": "C_O–La_Hf(+2) + e⁻ → C_O–La_Hf(+1)", "centre": "attractive", "energy_released_eV": {"HSE06": 1.71, "DD-r²SCAN": 2.15, "HISS": 1.92, "r²SCAN": 1.39}, "barrier_rests_on_an_extended_curve_in": "DD-r²SCAN and r²SCAN", "barrier_on_the_curves_eV": {"r²SCAN": 0.05}, "Marcus's_barrier_eV": {"HSE06": 0.1, "DD-r²SCAN": 0.25, "HISS": 0.14, "r²SCAN": 0.04}, "emitted_light_eV": {"HSE06": 0.66, "DD-r²SCAN": 1.06, "HISS": 0.8, "r²SCAN": 0.41}, "its_width_at_0_K_eV": {"HSE06": 0.49, "DD-r²SCAN": 0.5, "HISS": 0.51}, "absorbed_light_that_frees_the_carrier_eV": {"HSE06": 2.77, "DD-r²SCAN": 3.24, "HISS": 3.06, "r²SCAN": 2.39}, "doubts_on_the_cross_section": "An attractive centre often captures much faster through its hydrogen-like states.", "direct_multiphonon_cross_section_at_300_K_cm²": {"HSE06": 4e-15, "DD-r²SCAN": 7.3e-17, "HISS": 1.5e-15, "r²SCAN": 2.2e-14}, "its_range_among_the_hybrids_in_decades": 1.7, "in_HSE06": {"coupling_eV_per_u½Å": 0.012, "coupling_taken_at": "C_O–La_Hf(+1)", "Sommerfeld_factor_at_300_K": 21.0, "coefficient_at_300_K_cm³_per_s": 3.8e-08, "cross_section_cm²": {"150 K": 3.9e-15, "450 K": 4.8e-15}, "its_activation_energy_near_300_K_eV": 0.01}}, "hole_capture": {"reaction": "C_O–La_Hf(+1) + h⁺ → C_O–La_Hf(+2)", "centre": "repulsive", "energy_released_eV": {"HSE06": 4.01, "DD-r²SCAN": 4.43, "HISS": 4.65, "r²SCAN": 3.19}, "barrier_rests_on_an_extended_curve_in": "HSE06, DD-r²SCAN, HISS and r²SCAN", "barrier_on_the_curves_eV": {"DD-r²SCAN": "over 2.5", "HISS": "over 2.5"}, "Marcus's_barrier_eV": {"HSE06": 2.06, "DD-r²SCAN": "over 2.5", "HISS": "over 2.5", "r²SCAN": 1.23}, "emitted_light_eV": {"HSE06": 2.95, "DD-r²SCAN": 3.34, "HISS": 3.51, "r²SCAN": 2.2}, "its_width_at_0_K_eV": {"HSE06": 0.5, "DD-r²SCAN": 0.51, "HISS": 0.52, "r²SCAN": 0.49}, "absorbed_light_that_frees_the_carrier_eV": {"HSE06": 5.06, "DD-r²SCAN": 5.52, "HISS": 5.78, "r²SCAN": 4.17}, "doubts_on_the_cross_section": "In HSE06 the capture releases over three times its relaxation energy, where one vibration gives far too little, and other routes usually take over.", "direct_multiphonon_cross_section_at_300_K_cm²": {"HSE06": "under 1e-24", "DD-r²SCAN": "under 1e-24", "HISS": "under 1e-24", "r²SCAN": "under 1e-24"}, "in_HSE06": {"coupling_eV_per_u½Å": 0.009, "coupling_taken_at": "C_O–La_Hf(+2)", "Sommerfeld_factor_at_300_K": 0.0014}}, "agreement_between_methods": {"the_level_lies": {"in the gap's upper half": "HSE06, DD-r²SCAN, HISS and r²SCAN"}, "the_lower_barrier_on_the_curves_is": {"the electron's": "HSE06, DD-r²SCAN, HISS and r²SCAN"}, "the_electron's_capture_is": {"inverted": "HSE06, DD-r²SCAN, HISS and r²SCAN"}, "the_hole's_capture_is": {"inverted": "HSE06, DD-r²SCAN, HISS and r²SCAN"}, "range_of_λ_among_the_hybrids_as_percent_of_its_mean": 7}, "atoms_in_HSE06": {"orbital_that_takes_the_carrier": "By Löwdin's projections at x = 0.5 and one k-point, which can make like atoms differ, it has 26% on La1 (mostly d), 26% on Hf2 (mostly d) and 19% on Hf1 (mostly d), and 3% on the half of the atoms that is furthest from the defect.", "bonds_and_near_distances_that_change_most_Å_from_+2_to_+1": ["Hf1–Hf2 3.76 → 3.53", "Hf4–O6 2.291 → 2.156", "O4–La1 2.892 → 3.005", "La1–Hf2 3.44 → 3.33", "O10–Hf1 2.108 → 2.210", "Hf5–O4 2.196 → 2.124", "O9–La1 2.461 → 2.528", "Hf2–O11 1.976 → 2.040"], "columns": "atom | place at x = 0, in Å from the defect's middle | move to x = 1, in Å | moments at x = 0 and 1, in μB | Bader charges likewise", "nearest_atoms": ["C1 | -0.33 -1.41 -0.87 | 0.00 -0.04 -0.05 | 0.49 0.52 | 0.50 0.48", "La1 | 0.94 1.15 0.61 | -0.05 -0.02 -0.02 | 0.03 0.25 | 2.18 2.04", "O1 | -0.27 -0.71 -2.07 | 0.03 -0.02 -0.03 | 0.12 0.13 | -1.32 -1.32", "O2 | 0.10 -2.73 -1.17 | 0.00 -0.05 -0.06 | 0.10 0.11 | -1.30 -1.29", "Hf1 | -1.82 -1.42 0.97 | 0.05 0.09 -0.07 | 0.04 0.26 | 2.70 2.55", "O3 | -0.14 2.98 1.29 | 0.01 0.03 -0.01 | 0.00 0.01 | -1.35 -1.35", "O4 | -0.81 -0.28 2.42 | -0.03 -0.08 0.13 | 0.00 0.02 | -1.40 -1.40", "O5 | 1.93 -0.30 2.05 | -0.01 0.00 0.01 | 0.00 0.00 | -1.39 -1.39", "O6 | -2.74 -0.15 -0.60 | -0.17 -0.05 -0.07 | 0.01 0.05 | -1.42 -1.44", "O7 | 0.26 1.90 -1.54 | 0.02 0.01 -0.03 | 0.00 0.01 | -1.35 -1.36", "Hf2 | -1.52 1.10 -1.80 | 0.00 -0.05 0.09 | 0.01 0.26 | 2.71 2.46", "O8 | 2.39 -0.29 -0.72 | 0.01 -0.01 0.00 | 0.02 0.02 | -1.39 -1.39", "Hf3 | 1.78 -1.66 -2.12 | 0.01 0.00 -0.01 | 0.06 0.08 | 2.73 2.72", "O9 | 2.26 2.42 2.24 | 0.01 0.01 0.01 | 0.00 0.01 | -1.40 -1.40", "Hf4 | -3.60 -1.69 -2.06 | -0.01 0.00 -0.01 | 0.01 0.01 | 2.77 2.77", "Hf5 | 0.72 -1.68 3.15 | -0.01 0.00 0.00 | 0.00 0.01 | 2.78 2.78", "O10 | -2.87 -2.79 2.17 | 0.01 0.02 -0.01 | 0.00 0.01 | -1.40 -1.40", "O11 | -2.08 2.45 -3.13 | 0.01 -0.01 0.04 | 0.00 0.01 | -1.38 -1.39"]}, "curves_in_HSE06": {"columns": "x | Q in u½Å | the cell's energy in eV above its own minimum, of C_O–La_Hf(+2) | of C_O–La_Hf(+1). Brackets mark a point that the curve leaves out, as one charge's electrons are changing their state there or before it, and a dash one that wasn't obtained.", "points": ["-1.80 | -5.16 | 2.605 | –", "-1.33 | -3.80 | 1.404 | –", "-0.87 | -2.50 | 0.603 | (2.123)", "-0.42 | -1.21 | 0.141 | 1.475", "0.00 | 0.00 | 0.000 | 0.768", "0.25 | 0.72 | 0.049 | 0.440", "0.50 | 1.43 | 0.195 | 0.199", "0.75 | 2.15 | 0.438 | 0.050", "1.00 | 2.86 | 0.778 | 0.000", "1.42 | 4.06 | 1.563 | 0.145", "1.85 | 5.29 | 2.644 | 0.606", "2.28 | 6.52 | (3.961) | 1.405", "2.73 | 7.81 | – | 2.604"]}, "host_crystal": {"primitive_cell_Å": ["5.1136 0.0000 -0.0068", "0.0000 5.1816 0.0000", "-0.8647 0.0000 5.2237"], "supercell_matrix": [[-1, 2, -1], [1, 2, 1], [2, -1, -1]], "nearest_image_Å": 12.4, "means_over_directions_in_r²SCAN": {"optical_permittivity": 4.55, "static_permittivity": 17.6, "mean_longitudinal_optical_phonon_meV": 83}, "masses_of_one_band_and_valley_in_HSE06": {"electron": {"density_of_states": 1.6, "harmonic_mean": 1.3}, "hole": {"density_of_states": 3.1, "harmonic_mean": 2.7}}}, "notes_on_the_results": {"notes_with_values_in_HSE06_unless_they_name_another_method": ["In C_O–La_Hf(+2), C has left its site.", "This C_O–La_Hf(+1) lies 0.88 eV above the lowest that was found at that charge, and so is metastable. The level between the two charges' lowest states is at 3.13 eV from the valence band's edge.", "In C_O–La_Hf(+1), C has left its site.", "C_O–La_Hf(+1) is never the lowest charge (a negative U), by at least 0.06 eV: +2 and 0 are equal at 3.07 eV from the valence band's edge, though their lowest states and its own aren't all on one kind of site.", "At the other charge's structure C_O–La_Hf(+1) has a lower electronic state than the one whose values are given: by 0.34 eV in r²SCAN (net spin 0 μB)."]}, "run_times": ["HSE06 relaxation and search for lower electronic states in our DFT code, 4 runs (144 atoms): 34 to 59 s each on one H100.", "HSE06 in our DFT code: both charges' relaxations, the points of both curves, and the searches for lower electronic states (144 atoms): 293 s on one H100.", "HSE06 relaxation of the perfect supercell, and band edges in the primitive cell, in our DFT code (144 atoms): 19 s on one H200.", "HSE06 electron–phonon couplings with the band edges in our DFT code (144 atoms): 192 s on one H100.", "DD-r²SCAN in our DFT code: both charges' relaxations, the points of both curves, and the searches for lower electronic states (144 atoms): 358 s on one H100.", "DD-r²SCAN relaxation of the perfect supercell, and band edges in the primitive cell, in our DFT code (144 atoms): 17 s on one H200.", "HISS in our DFT code: both charges' relaxations, the points of both curves, and the searches for lower electronic states (144 atoms): 371 s on one H100.", "HISS relaxation of the perfect supercell, and band edges in the primitive cell, in our DFT code (144 atoms): 49 s on one H200.", "r²SCAN in our DFT code: both charges' relaxations, the points of both curves, and the searches for lower electronic states (144 atoms): 1,910 s on 32 vCPUs (AMD EPYC 9755).", "r²SCAN relaxation of the perfect supercell, and band edges in the primitive cell, in our DFT code (144 atoms): 20 s on 32 vCPUs (AMD EPYC)."]}